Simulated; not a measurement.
{"formula": "CaMgSiO4", "space_group": "Pnma", "property": "relaxed structure and ground state", "method": {"name": "AM05", "program": "VASP 6.6.1", "in_general": "The crystal is relaxed with density functional theory in VASP, a plane-wave PAW code, using AM05, a GGA functional, with spin. DFT starts from a learned potential's guess (PET-MAD or PET-OMat) where that lies near the starting structure, and from the starting structure too where the guess goes far. A few collinear magnetic orders are tried wherever a moment survives, and the relaxation keeps the starting symmetry unless such an order lowers it. All this is at 0 K, for perfectly ordered crystals, without zero-point energy, spin–orbit coupling, a Hubbard U or long-range dispersion forces. VASP gives the energies, forces and stresses, and our own optimiser moves the atoms and the cell, with the stress corrected for the finite cutoff."}, "values": {"volume_Å3_per_atom": 12.22, "density_g_per_cm3": 3.04, "band_gap_eV": 4.82, "least_direct_gap_eV": 4.82, "magnetic_order": "none"}, "structure": {"cell": {"a": 11.124, "b": 6.368, "c": 4.83}, "sites": [["Ca", "4c", 0.2235, 0.25, 0.4806], ["Mg", "4a", 0, 0, 0], ["Si", "4c", 0.4188, 0.25, 0.9116], ["O", "4c", 0.0517, 0.25, 0.7466], ["O", "4c", 0.422, 0.25, 0.2485], ["O", "8d", 0.1477, 0.5439, 0.2724]], "relaxed_in": "AM05", "starting_structure": "a measured one from the Crystallography Open Database", "before_relaxation": {"space_group": "Pnma", "cell": {"a": 11.11, "b": 6.389, "c": 4.828}, "sites": [["Ca", "4c", 0.2232, 0.25, 0.4775], ["Mg", "4a", 0, 0, 0], ["Si", "4c", 0.4184, 0.25, 0.911], ["O", "4c", 0.051, 0.25, 0.746], ["O", "4c", 0.4223, 0.25, 0.2457], ["O", "8d", 0.1475, 0.5457, 0.2733]]}}, "measured": ["Measured at an unlisted temperature: a = 11.110 Å, b = 6.389 Å and c = 4.828 Å (Pilati et al., Acta Crystallographica B, 1995; COD 2101344). The relaxed volume is 0.2% smaller. In the measured cell, the relaxed fractional coordinates put every atom within 0.02 Å of its measured place."], "notes_on_the_results": {"notes": ["Relaxed CaMgSiO₄: space group Pnma, 28 atoms in the primitive cell, 12.22 Å³ per atom, 3.04 g/cm³", "Neighbours: Ca has 6 O at 2.29 to 2.48 Å [CaO₆ octahedron, angles 66 to 110°]. Mg has 6 O (2 at 2.09, 2 at 2.12 and 2 at 2.18 Å) [MgO₆ octahedron, angles 76 to 104°]. Si has 4 O (1 at 1.63, 2 at 1.65 and 1 at 1.66 Å) [SiO₄ tetrahedron, angles 102 to 116°]. O1 has 1 Si at 1.66 Å, 2 Mg at 2.09 Å and 1 Ca at 2.30 Å. O2 has 1 Si at 1.63 Å, 2 Mg at 2.18 Å and 1 Ca at 2.48 Å. O3 has 1 Si at 1.65 Å, 1 Mg at 2.12 Å and 2 Ca at 2.29 and 2.40 Å. The shortest Mg–Si distance is 2.70 Å, Ca–Si 3.01 Å, Mg–Mg 3.18 Å, Ca–Mg 3.47 Å and Si–Si 3.76 Å.", "Elemental O couldn't be calculated in AM05, so there is no formation energy.", "Magnetism: no moments survive from a start with parallel spins.", "Band gap (AM05): 4.82 eV, direct, at Γ."]}, "run_times": {"this_calculation": ["VASP, AM05 single point, 2 runs (28 atoms): 69 s (60 k-points) and 2.4 min (18 k-points, spin-polarised, light settings) on 32 vCPUs.", "The learned potential PET-OMat, finite-difference Hessian to precondition DFT's relaxation (28 atoms): 14 s on 4 vCPUs (AMD EPYC).", "VASP, AM05 relaxation (28 atoms, 18 k-points, 3 steps): 2.0 min on 32 vCPUs (Intel Xeon).", "VASP, AM05 single point with band energies (28 atoms, 24 k-points, bands at 71 k-points): 2.8 min on 32 vCPUs (AMD EPYC).", "Together these used 4.4 vCPU-hours."]}}